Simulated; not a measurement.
{"formula": "Li2PtF6", "space_group": "P4_2/mnm", "property": "Seebeck coefficient against doping and temperature", "of": {"carriers": "holes"}, "method": {"name": "Boltzmann equation at a constant relaxation time, on HSE06's bands with spin–orbit coupling, as our own script fitted them to its levels and r²SCAN's", "program": "The DFT code and BoltzTraP2 26.3.1", "known_error": "In our only tests with gaps over 1 eV in r²SCAN, on three oxides and TiCoSb, whose gaps reach 2.2 eV, it fell short of all 14 measured coefficients, typically by a third. Our checks add no k-points between the lines that a note describes, so a value can occasionally be off by several times what they show, above all where many bands cross near an edge, as in a supercell."}, "notes": ["Each mass is that of one parabolic band with as many holes and the same conductivity or Seebeck coefficient.", "The values without an axis are for grains of all orientations side by side.", "While one sign of carrier conducts, the coefficient depends on how the relaxation time changes with energy, and not on its length. The second set of values has scattering in proportion to the density of states, which in doped crystals missed measurements by more, nearly always falling short, and sometimes had the wrong sign.", "Doping only moves the Fermi level in the static crystal's bands, which is crude at 10²¹ per cm³. Phonon drag and polarons are left out, and whether the crystal can be so doped or so heated isn't calculated.", "The remaining notes are on the crystal's structure and ground state.", "In our tests on compounds of Rh, Ir, Pd, Pt or Au with oxygen or a halogen, the gap in r²SCAN was typically 30 to 50% narrower than HSE06's, which may itself be too wide.", "With spin–orbit coupling a gap in r²SCAN is usually too narrow, so it needn't be nearer the real one than the gap without."], "caution": "Some of these results are doubtful; see the notes after them.", "structure": {"cell": {"a": 4.624, "c": 9.117}, "sites": [["Li", "4e", 0, 0, 0.3366], ["Pt", "2a", 0, 0, 0], ["F", "4f", 0.2973, 0.2973, 0], ["F", "8j", 0.3063, 0.3063, 0.3379]], "relaxed_in": "r²SCAN", "starting_structure": "a calculated one from the Materials Project"}, "values": {"net_doping_per_cm3": [1e+18, 1e+19, 1e+20, 1e+21], "seebeck_coefficient_microvolt_per_K": {"300 K": [848, 650, 451, 251], "600 K": [858, 660, 461, 259], "900 K": [860, 661, 462, 260]}, "seebeck_coefficient_with_scattering_by_density_of_states_microvolt_per_K": {"300 K": [840, 642, 443, 245], "600 K": [861, 662, 463, 262], "900 K": [863, 665, 466, 264]}, "seebeck_coefficient_by_axis_microvolt_per_K": {"a": {"300 K": [842, 643, 444, 244], "600 K": [855, 656, 457, 256], "900 K": [857, 659, 460, 258]}, "c": {"300 K": [881, 683, 484, 281], "600 K": [872, 674, 475, 273], "900 K": [868, 670, 471, 269]}}, "conductivity_over_relaxation_time_1e18_per_ohm_m_s": {"300 K": [0.00055, 0.0055, 0.055, 0.53], "600 K": [0.00032, 0.0032, 0.032, 0.3], "900 K": [0.00022, 0.0022, 0.022, 0.21]}, "conductivity_over_relaxation_time_by_axis_1e18_per_ohm_m_s": {"a": {"300 K": [0.00069, 0.0069, 0.068, 0.65], "600 K": [0.00038, 0.0038, 0.038, 0.36], "900 K": [0.00026, 0.0026, 0.026, 0.25]}, "c": {"300 K": [0.00029, 0.0029, 0.029, 0.29], "600 K": [0.0002, 0.002, 0.02, 0.19], "900 K": [0.00014, 0.0014, 0.014, 0.14]}}, "fermi_level_below_the_valence_band_top_eV": {"300 K": [-0.22, -0.16, -0.1, -0.04], "600 K": [-0.47, -0.35, -0.23, -0.11], "900 K": [-0.72, -0.54, -0.37, -0.18]}, "conductivity_mass_in_electron_masses": {"300 K": [51, 51, 51, 53], "600 K": [88, 88, 89, 92], "900 K": [130, 130, 130, 130]}, "seebeck_mass_in_electron_masses": {"300 K": [16, 16, 16, 15], "600 K": [8.4, 8.4, 8.4, 7.9], "900 K": [5.7, 5.7, 5.6, 5.3]}, "highest_power_factor_over_relaxation_time_1e10_W_per_m_K2_s": {"300 K": 3.3, "600 K": 2.0, "900 K": 1.4}, "doping_at_that_power_factor_per_cm3": {"300 K": 1e+21, "600 K": 1e+21, "900 K": 1e+21}, "seebeck_coefficient_at_that_power_factor_microvolt_per_K": {"300 K": 251, "600 K": 259, "900 K": 260}, "gap_of_these_bands_eV": 4.65}, "ground_state": {"method": "r²SCAN", "program": "dft", "energy_above_hull_meV_per_atom": 0, "magnetic_order": "none"}, "notes_on_the_results": {"notes": ["The holes are so heavy that they may hop rather than move in bands, which the calculation assumes.", "The bands are r²SCAN's, corrected by a fit to HSE06's own levels at 38 k-points. Near the edges the fit misses a point that is left out of it by about 1 meV, on average.", "The bands have a gap of 4.65 eV, against a gap of 2.93 eV in r²SCAN with spin–orbit coupling.", "Within 0.3 eV of their top, the valence bands have maxima at Γ (one valley), at Z (one valley) and at A (one valley, 0.04 eV lower). Valleys with a barrier of under 15 meV between them count as one. Where two bands cross, the interpolation can make the crossing look like a valley.", "The sums count the calculated bands' states within 1.2 eV of the band edges, with BoltzTraP2's limit on the Fermi function's argument (fd._FD_XMAX) set to 60. For the second set, our script finds the mean squared velocity at each energy in bins of 0.005 meV, on up to eight randomly shifted k-meshes.", "BoltzTraP2 interpolated the bands from 819 k-points that symmetry leaves distinct, and misses further points near the edges by about 1 meV. The crystal's lattice planes lie up to 9.1 Å apart, so each k-point near a band edge was put on a line of 16 across the zone, at right angles to those planes. As a check, the sums were repeated with lines of half as many, and with a Fourier series that is smoother from one line to the next, each time with other random shifts. That changes the given tables of Seebeck coefficients and conductivities by 3% or less, with a coefficient's size taken as at least 86 μV/K and at most 500.", "The highest power factor is sought among the dopings of 10¹⁷ to 10²¹ per cm³ that give the coefficient the carriers' own sign, and leave the Fermi level within 0.5 eV of the gap. At 300, 600 and 900 K it is still rising at one of those limits.", "The remaining notes are on the crystal's structure and ground state.", "The crystal's relaxation began in space group P2_1/c with 18 atoms in the primitive cell, and ended within 0.03 Å of the higher symmetry of space group P4_2/mnm."]}, "run_times": {"this_property": ["r²SCAN+SOC single point with band energies, 6 runs (18 atoms, 48 k-points): from 7 s (bands at 8 k-points) to 45 s (bands at 75 k-points) on 16 vCPUs, summing to 2.2 min.", "Gaussian-process model of a hybrid's correction to the bands, 3 runs: 1 to 2 s each on 4 vCPUs (AMD EPYC), summing to 5 s.", "HSE06+SOC single point with band energies, 2 runs (18 atoms, 18 k-points, light settings): 42 s (bands at 12 k-points) and 60 s (bands at 18 k-points) on 16 vCPUs (AMD EPYC).", "r²SCAN+SOC single point with band energies, 6 runs (18 atoms, 48 k-points): from 52 s (bands at 97 k-points) to 2.9 min (bands at 98 k-points) on 16 vCPUs (Intel Xeon), summing to 7.7 min.", "BoltzTraP2, band interpolation and Boltzmann transport, 3 runs (18 atoms, 10 bands): from 19 s (447 irreducible k-points) to 27 s (819 irreducible k-points) on 4 vCPUs (Intel Xeon), summing to 73 s.", "BoltzTraP2, band interpolation and search for valleys (18 atoms, 10 bands, 239 irreducible k-points): 4 s on 4 vCPUs (Intel Xeon).", "Together these used 3.2 vCPU-hours."]}}